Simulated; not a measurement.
{"fragment": "Mo((CH3)3CN)2(NH2)", "formula": "MoC8H20N3", "face": "β-Mo₂N(001)", "about": "Part of a network of reactions for the thermal atomic layer deposition of Mo2N on itself. The slab was cut from the crystal at rev-vdW-DF2's lattice (a = 4.244, c = 7.987 Å), and is 10.3 Å thick, with its lowest 67% of atoms held and Mo and N outermost. In rev-vdW-DF2 it had the lowest surface energy of 12 endings with the film's own formula, of 8 low-index faces that aren't polar, each in its smallest cell. In rev-vdW-DF2's tests of this slab with Cl, CO and an adatom, a finer k-mesh than the energies' moved an energy of adsorption by up to 0.03 eV (1.3%), a wider cell (where the site was the same) by 0.01 eV (0.4%), and more held layers by 0.01 eV (0.6%), where the percentages are of those energies' mean size. In rev-vdW-DF2 3.5% of the bulk crystal's phonon modes are imaginary, down to 125i cm⁻¹, so it may distort, though this slab didn't. By that functional's static energies this ending would take up more N wherever the film is stable, so a lone fragment here binds to a face that would probably be partly covered. Vibrations are taken on a rigid slab, so by the reduced mass the stretch of a bond to one of its N, other than H's, can be a quarter or more too low. The film is taken to be this form of the crystal, though it may grow in another, or be amorphous.", "method": "Plane-wave PAW DFT. rev-vdW-DF2 made the structures and vibrations, from starts that learned potentials proposed, and r²SCAN+rVV10, optB88-vdW and RPBE are single points on those structures. optB88-vdW is close kin to rev-vdW-DF2, so their agreement shows little, and RPBE has no dispersion, so it binds large fragments too weakly. A star marks what is adsorbed. Each fragment is alone in its cell on a clean face, where a film that grows is crowded and rough. Energies are electronic, with no zero-point energy unless they say so. The slab is Mo108N54, with its lowest 108 atoms held, in a cell of 1.62 nm² by 27.5 Å, with a dipole correction. Its k-mesh is 2×2 shifted for structures and 2×2 shifted for energies, which are extrapolated from a Gaussian smearing of 0.2 eV. Each energy had a search for lower electronic states. rev-vdW-DF2's also tested for a magnet, and the other methods have spin only where it found one. Free molecules and solids were relaxed in rev-vdW-DF2 too, in cells and meshes of their own, and each method has one cutoff for them and the slab. Atoms count as bonded within 1.22 times the sum of their covalent radii plus 0.1 Å, and hollows of different stacking aren't told apart. Wavenumbers are with the slab held still, so by the reduced mass the stretch of a bond to one of its atoms is too low, by up to about half where that atom is much the lighter.", "search": "The learned potential PET-MAD relaxed 112 starts, which were made by docking it at random sites. It then tried 96 changes to the lowest. Another learned potential relaxed 144 more starts. DFT relaxed 4 of the proposed structures.", "known_errors": ["Against 9 binding energies of H, O and small molecules on Ru, Rh and Ir, derived from measurements, the mean absolute error was 0.33 eV (29% of the mean size) in rev-vdW-DF2, 0.49 (43%) in r²SCAN+rVV10, 0.33 (29%) in optB88-vdW and 0.29 (25%) in RPBE. In rev-vdW-DF2, all of them were too strong. RPBE's error is mostly that of NH₃ and two alkanes, which it binds too weakly or not at all. In rev-vdW-DF2, 7 differences between them of over 0.2 eV (0.61 on average) were 25% off, and 100% had the right sign. So rev-vdW-DF2 missed our pass mark (0.2 eV and 25%, with differences under 50% off and 85% right in sign). Trends between faces are barely tested. No measured case had a halogen, a precursor or a large ligand, or was on Mo or a compound.", "In all 26 whole reactions that were checked against tabulated enthalpies (of metal halides, carbonyls and RuO₄), all four methods put the way from the gaseous precursor to the film too far uphill, by a mean 1.6 to 1.9 eV a molecule (47% to 57% of the mean size). Their spread doesn't show this error, and how it's shared among the steps is unknown.", "A random 75 early fragments were searched again, about three times as hard and from another seed. In rev-vdW-DF2 that found a state over 0.1 eV lower (3% of a mean formation energy) in 6 of them, by at most 0.8 eV. The larger ones among them had had about 50 to 65 starts on PET-MAD, where later ones have 112."], "first_starts_that_became_something_else_on_PET-MAD": {"Mo((CH3)3CN)2* + NH2*": 2}, "formation_energy_eV": {"reaction": "Mo(solid) + 8 CH4(g) + 3 NH3(g) → Mo((CH3)3CN)2(NH2)* + 10.5 H2(g)", "rev-vdW-DF2": 2.37, "r²SCAN+rVV10": 2.83, "optB88-vdW": 2.02, "RPBE": 6.74, "range": "4.72 eV, 135% of their mean size (0.81 eV without RPBE)", "signs": "agree"}, "in_rev-vdW-DF2": {"bonded": "Mo to 4 Mo; N to 1 Mo (×3)", "bonds_to_the_slab_Å": {"Mo1–Mo(s)": [2.7, 2.72, 2.89, 3.12], "N15–Mo(s)": [2.05], "N29–Mo(s)": [2.03], "N30–Mo(s)": [2.19]}, "own_bonds_Å": {"C2–C6": 1.54, "C6–C7": 1.54, "C6–C11": 1.54, "Mo1–N15": 1.92, "C6–N15": 1.46, "C16–C20": 1.54, "C20–C21": 1.54, "C20–C25": 1.54, "Mo1–N29": 1.89, "C20–N29": 1.47, "Mo1–N30": 2.12}, "bader_charge_e": -0.93, "bader_charges_e": {"Mo1": 1.23, "C2": -0.01, "C6": 0.38, "C7": 0.02, "C11": 0.01, "N15": -1.16, "C16": -0.01, "C20": 0.38, "C21": 0.01, "C25": 0.01, "N29": -1.09, "N30": -1.21}, "work_function_eV": {"clean": 4.16, "with_it": 3.27}, "d_band_centre_of_the_bonded_atoms_when_clean_eV": -0.31, "largest_move_of_a_slab_atom_Å": 0.17, "wavenumbers_cm-1": "61 65 75 85 103 108 125 133 167 183 192 206 213 228 237 241 265 269 293 300 324 346 358 364 370 399 400 477 498 505 507 512 596 602 641 709 722 772 775 872 874 887 893 920 927 971 977 982 999 1007 1009 1142 1154 1182 1189 1192 1193 1278 1285 1309 1329 1347 1354 1402 1404 1419 1422 1425 1428 1435 1436 1440 1448 1463 1466 1488 2718 2760 2818 2898 2930 2932 2961 2963 2964 2976 2996 3000 3002 3008 3010 3013 3015 3024 3339 3420", "poses_and_their_eV_above_it_on_the_structures_mesh": [["Mo to 4 Mo; N to 1 Mo (×3)", 0.0], ["Mo to 4 Mo; N to 1 Mo (×3)", 0.06]], "structure_Å": "Mo1 0.00 0.00 1.76; C2 2.05 3.67 2.54; H3 2.91 3.07 2.21; H4 2.38 4.33 3.35; H5 1.68 4.35 1.73; C6 0.88 2.77 2.99; C7 -0.32 3.67 3.35; H8 -0.04 4.41 4.12; H9 -0.66 4.22 2.45; H10 -1.16 3.08 3.73; C11 1.35 1.97 4.22; H12 2.22 1.36 3.96; H13 0.55 1.30 4.58; H14 1.62 2.64 5.05; N15 0.49 1.85 1.92; C16 -3.68 1.33 2.66; H17 -3.02 2.19 2.49; H18 -4.34 1.56 3.51; H19 -4.37 1.18 1.79; C20 -2.88 0.05 2.88; C21 -3.80 -1.18 2.88; H22 -3.23 -2.11 2.97; H23 -4.38 -1.20 1.93; H24 -4.54 -1.13 3.69; C25 -2.16 0.12 4.24; H26 -1.53 1.01 4.30; H27 -1.54 -0.77 4.40; H28 -2.89 0.17 5.06; N29 -1.89 -0.13 1.81; N30 0.47 -2.06 2.02; H31 1.41 -2.35 2.30; H32 -0.21 -2.60 2.56; Mo(s) -1.85 -0.10 -0.22; Mo(s) 2.34 -0.09 -0.30; Mo(s) 0.31 -2.13 -0.17; Mo(s) 0.31 1.95 -0.11"}, "doubts": ["Some of these results are doubtful; see the notes after them."], "notes_on_the_results": {"doubts": ["It had the program's warning on its electronic state: density in vacuum."]}, "run_times": ["a search for a fragment's poses with the learned potential PET-MAD (194 atoms): 1,768 s on 16 vCPUs (Intel Xeon).", "relaxations with a learned potential, and not DFT (194 atoms): 45 s on one shared H100.", "rev-vdW-DF2 relaxation of a slab, 5 runs (162 to 194 atoms): 446 to 4,252 s each on 16 vCPUs (AMD EPYC, Intel Xeon).", "rev-vdW-DF2 single point on a slab, with a search for lower electronic states, 3 runs (162 to 194 atoms): 73 to 807 s each on 16 vCPUs (AMD EPYC, Intel Xeon).", "r²SCAN+rVV10 single point on a slab, with a search for lower electronic states, 2 runs (162 to 194 atoms): 229 to 356 s each on 16 vCPUs (AMD EPYC).", "optB88-vdW single point on a slab, with a search for lower electronic states, 2 runs (162 to 194 atoms): 88 to 100 s each on 16 vCPUs (AMD EPYC, Intel Xeon).", "RPBE single point on a slab, with a search for lower electronic states, 2 runs (162 to 194 atoms): 68 to 178 s each on 16 vCPUs (AMD EPYC, Intel Xeon).", "rev-vdW-DF2 force constants of an adsorbate by finite differences in the DFT code, 6 runs (194 atoms): 1,915 to 6,855 s each on 16 vCPUs (AMD EPYC, Intel Xeon)."]}